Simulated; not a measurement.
{"formula": "AgAuAl2O4", "space_group": "P-6m2", "property": "relaxed structure and formation energy", "method": {"name": "r²SCAN", "program": "dft", "known_error": "On oxides and halides in our tests, it missed measured formation enthalpies by 0.07 eV per atom and volumes by 1% on average. Its competing phases and elements may have used any of our builds. Put on one zero, their energies agreed within 0.13 meV per atom in nine of ten, but about one magnetic run in fifty ended in another state."}, "notes": ["A learned potential took the relaxation's first steps, and DFT finished it. No distortion of lower symmetry was looked for, except any that an order of spins or orbitals brings, so the crystal may be unstable against one.", "The values with spin–orbit coupling rest on a further run, with no atom moved. All the others leave it out.", "The hull is built from a list of measured and predicted phases of these elements, in the same method. Most of those were relaxed by a learned potential and then loosely by DFT, which in a few left the potential's cell as it was.", "In our tests the cohesive energies of 22 transition metals missed by 0.4 eV per atom on average, and a compound carries its elements' errors in proportion.", "A label such as O1 counts that element's sites, in the structure's order.", "The formation energy is relative to fcc Ag, fcc Au, fcc Al and O₂ molecules.", "Our list of phases has no other structure of this formula, so none was compared.", "r²SCAN puts Cu's and Ag's filled d levels too high, so such a compound's gap is typically 0.8 to 1.5 eV too narrow, and can close."], "values": {"formation_energy_eV_per_atom": -2.132, "energy_above_hull_meV_per_atom": 11, "cohesive_energy_eV_per_atom": 5.24, "band_gap_eV": 0.74, "gap_is_direct": false, "least_direct_gap_eV": 2.21, "density_g_per_cm3": 7.93, "volume_Å3_per_atom": 11.07, "magnetic_order": "none", "formation_energy_with_spin_orbit_eV_per_atom": -2.131, "band_gap_with_spin_orbit_eV": 0.64, "least_direct_gap_with_spin_orbit_eV": 2.01, "dimensions_of_bonding": 3, "is_polar": false, "nearest_neighbours_Å": {"Al–O": 1.92, "Ag–O": 2.11, "Au–O": 2.12}, "neighbours": {"Ag": "2 O at 2.11 Å (180° apart) and 6 Ag at 2.89 Å", "Au": "2 O at 2.12 Å (180° apart) and 6 Au at 2.89 Å", "Al": "6 O at 1.92 Å [AlO₆ octahedron, angles 82 to 98°]", "O1": "3 Al at 1.92 Å and 1 Ag at 2.11 Å", "O2": "3 Al at 1.92 Å and 1 Au at 2.12 Å"}, "shortest_distances_of_other_pairs_Å": {"Al–Al": 2.89, "Au–Al": 3.49, "Ag–Al": 3.49}, "lowest_mixture_of_other_formulas": [{"formula": "Al2O3", "space_group": "R-3c", "share_of_atoms": 0.417, "formation_energy_eV_per_atom": -3.308, "structure_is_from": "the Materials Project"}, {"formula": "AgAlO2", "space_group": "P6_3/mmc", "share_of_atoms": 0.333, "formation_energy_eV_per_atom": -2.182, "structure_is_from": "the Materials Project"}, {"formula": "AgAuO2", "space_group": "P2_1/c", "share_of_atoms": 0.167, "formation_energy_eV_per_atom": -0.224, "structure_is_from": "the Materials Project"}, {"formula": "Au", "share_of_atoms": 0.083}], "energy_above_that_mixture_meV_per_atom": 11}, "structure": {"cell": {"a": 2.89, "c": 12.245}, "sites": [["Ag", "1a", 0, 0, 0], ["Au", "1d", "1/3", "2/3", 0.5], ["Al", "2i", "2/3", "1/3", 0.2501], ["O", "2g", 0, 0, 0.1723], ["O", "2h", "1/3", "2/3", 0.3273]], "relaxed_in": "r²SCAN", "before_relaxation": {"source": "a calculated one from the Open Quantum Materials Database", "space_group": "P-6m2", "cell": {"a": 2.892, "c": 12.258}, "sites": [["Ag", "1a", 0, 0, 0], ["Au", "1d", "1/3", "2/3", 0.5], ["Al", "2i", "2/3", "1/3", 0.2501], ["O", "2g", 0, 0, 0.1723], ["O", "2h", "1/3", "2/3", 0.327]]}}, "notes_on_the_results": {"notes": ["Through its 6 O, Al shares edges with 6 Al. That count leaves out Ag and Au.", "No lower state came from starting with parallel or opposed spins.", "The band gap is indirect, from L to Γ. The least direct gap lies at a point near k = (0.48, 0, 0). Here k is in the reciprocal axes of the conventional cell."]}, "run_times": {"relaxation_and_ground_state": ["The learned potential PET-MAD, first guess at the structure, which DFT may not use (8 atoms): 13 s on 4 vCPUs (AMD EPYC).", "r²SCAN single point, 7 runs: from 5 s (8 atoms, 200 k-points, light settings) to 21 s (16 atoms, 100 k-points, spin-polarised, light settings) on 4 vCPUs (AMD EPYC), summing to 70 s.", "r²SCAN relaxation (8 atoms, 300 k-points, 5 steps): 11 s on 4 vCPUs (AMD EPYC).", "r²SCAN single point with band energies, 3 runs (8 atoms, 363 k-points): from 9 s (bands at 23 k-points) to 16 s (bands at 126 k-points) on 4 vCPUs (AMD EPYC), summing to 34 s.", "r²SCAN+SOC single point with band energies (8 atoms, 162 k-points, bands at 11 k-points): 19 s on 4 vCPUs (AMD EPYC).", "Together these used 9.8 vCPU-minutes."]}}